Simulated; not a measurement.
{"material": "amorphous SiO₂/largely crystalline HfO₂ with an oxide layer of 50% Ca and 50% Na", "family": "dipole layers between amorphous silica and largely crystalline hafnia", "design": {"dopant": "Na", "codopant": "Ca", "share": 50}, "added_cations_1e14_per_cm2": {"Ca": 3.63, "Na": 3.63}, "method": "Learned potentials made this structure. NEP89 quenched the two films, and PET-MAD relaxed them, and then, with every mass set to 25 u, melted the middle of the stack at 5000 K, held it at 3200 K for 4.5 ps, cooled it to 1400 K in 9 ps and then to 100 K, and relaxed it. r²SCAN at 500 eV (PAW, Γ point, dipole correction) then relaxed it for up to 12 steps, towards 0.12 eV/Å. Atoms tagged 0 stayed where the potentials put them, and those tagged 2 moved as one body. The undoped stacks' and crystalline oxides' values were calculated beforehand in the DFT code, with the same PAW files. A threshold shift is the vacuum step of a blank, which is the same stack with a layer of HfO₂, less this stack's.", "check_against_measurements": "This method missed its check: for six elements, differences between mean shifts were 0.32 V off, where 0.25 was allowed and predicting no change gives 0.44. That supports a large change's direction, and not its size. The other quantities are unchecked. No measured shift was compared for Ca. No measured shift was compared for Na.", "limits": "There is no silicon channel, gate metal or fixed charge, and the layer was put at the interface by hand. The potentials have no explicit long-range electrostatics. PET-MAD's energies favour large dipoles more than r²SCAN's do, so it probably exaggerates differences between layers. The slab's free faces can set its gap. The melt's height is fixed by an assumed volume for each oxide, which the added thickness mostly repeats.", "note": "This is one small glass. Its step scatters from glass to glass by 0.6 to 1.2 V, depending on the layer, so only the mean of many is a prediction. A state's shares are as the DFT code divides it among the atoms, and another division would give other shares.", "zero_of_the_shifts": "The blank only adds HfO₂ to HfO₂, which should shift nothing, yet its vacuum step lies 0.26 ± 0.05 V from that of the stack with no layer, for an unknown cause. So the zero of these shifts is unsure by about that much, and those from the blank were mostly more negative than the measured ones.", "threshold_shift_of_all_cells_V": {"mean": -1.185, "standard_error": 0.087, "cells": 128, "mean_from_the_stack_with_no_layer": -0.92}, "r2SCAN": {"vacuum_step_hafnia_less_silica_eV": 0.598, "slab_gap_eV": 3.484, "highest_filled_state_shares": {"Si": 0.03, "O": 0.94, "Hf": 0.02, "Na": 0.01, "Ca": 0.01}, "lowest_empty_state_shares": {"Si": 0.32, "O": 0.65, "Hf": 0.0, "Na": 0.02, "Ca": 0.01}, "threshold_shift_V": -2.381, "largest_force_left_eV_per_angstrom": 0.304, "dopants": {"Ca": {"effective_coordination_number": 4.19, "oxygen_bond_angstrom": 2.281, "share_of_its_oxygens_on_Si": 0.69, "share_of_its_oxygens_on_Hf": 0.44}, "Na": {"effective_coordination_number": 3.75, "oxygen_bond_angstrom": 2.335, "share_of_its_oxygens_on_Si": 0.57, "share_of_its_oxygens_on_Hf": 0.5}}, "Si_O_Si_bridges": 43, "oxygens_on_one_Si": 10, "O_O_bonds": 0}, "structure_from_the_learned_potentials": {"cell_angstrom": [10.5, 10.5, 29.0], "elements": "Si Si Si O O Si O Si O O O O O Si O Si O Si O O O Si O O Si O O O O O Si Si Si O Si Si O Si O O O O Si O Si O O O O O Si Si O O O Si Si O O O Si O O Si O O O O O O O O O O Hf O Hf Hf Hf O O Hf O O O O O O Hf Hf O Hf Hf O O Hf Hf O O Hf Hf Hf O O O Hf O Hf O Hf Hf O O O O O Hf O O Hf O O O O O O O O O O Hf O O O O O Hf O O Hf O O O Hf Na Ca O O Ca Na O Ca Na O O O Na Ca", "tags": "01111111100001010101110111110010001100111110011111000000000100001001011121112222112112211221212212122121211122121112112211112121121122212122222111111111111111", "positions_angstrom": [[6.223, 4.49, 6.824], [6.097, 4.334, 9.885], [8.366, 2.604, 10.769], [3.538, 2.938, 12.439], [7.89, 9.913, 13.509], [1.668, 5.905, 10.493], [1.102, 4.932, 9.363], [9.799, 5.735, 15.195], [0.429, 6.964, 10.859], [4.187, 0.811, 6.173], [7.568, 8.087, 6.275], [6.368, 3.982, 8.352], [7.666, 4.291, 6.076], [5.158, 6.905, 12.895], [9.73, 7.758, 7.756], [3.503, 1.281, 12.201], [4.166, 2.169, 8.368], [8.356, 0.211, 12.241], [9.373, 4.705, 8.01], [8.534, 1.881, 12.216], [1.854, 0.957, 12.433], [0.833, 10.192, 12.573], [4.89, 8.663, 6.628], [9.827, 7.463, 15.14], [10.176, 9.032, 15.474], [7.937, 7.776, 10.95], [5.293, 7.502, 11.327], [7.197, 10.499, 11.079], [3.679, 10.112, 8.467], [10.27, 10.38, 7.484], [7.526, 0.201, 9.511], [9.988, 9.17, 8.498], [6.169, 7.696, 7.084], [6.127, 0.39, 8.649], [6.56, 7.365, 10.302], [3.829, 4.374, 11.785], [9.416, 6.224, 5.727], [9.2, 7.764, 6.221], [9.592, 3.625, 10.392], [2.36, 5.072, 11.664], [6.383, 3.692, 17.752], [1.687, 9.053, 11.764], [1.47, 8.232, 10.419], [8.571, 9.499, 9.175], [10.389, 3.931, 9.023], [6.775, 5.754, 10.091], [8.357, 1.61, 9.476], [6.932, 3.347, 10.871], [2.627, 7.148, 9.989], [9.904, 10.3, 11.764], [9.216, 4.729, 6.38], [3.746, 9.859, 6.847], [6.428, 7.874, 8.708], [5.076, 3.48, 6.218], [2.205, 9.547, 6.306], [0.645, 10.102, 6.15], [0.906, 2.618, 6.481], [0.977, 9.071, 9.118], [0.717, 1.18, 5.679], [4.542, 4.288, 10.329], [3.995, 2.358, 6.747], [5.842, 6.102, 6.786], [2.51, 2.918, 6.355], [4.596, 0.791, 9.13], [4.114, 0.975, 10.672], [0.59, 2.769, 8.101], [10.373, 3.712, 5.804], [4.117, 7.734, 13.764], [10.183, 8.895, 5.455], [0.334, 9.711, 14.058], [4.383, 0.629, 13.301], [4.74, 5.267, 12.781], [9.859, 4.695, 21.722], [6.442, 0.927, 17.799], [8.117, 4.829, 18.089], [2.704, 6.27, 17.851], [1.11, 0.56, 22.015], [6.359, 8.468, 23.112], [2.855, 3.222, 23.115], [6.359, 9.942, 21.723], [4.576, 3.401, 19.472], [9.876, 2.221, 19.405], [6.358, 1.97, 21.53], [1.156, 0.852, 19.895], [4.716, 8.608, 19.61], [4.607, 1.925, 23.488], [1.109, 1.93, 23.488], [4.638, 0.878, 19.817], [6.33, 2.275, 19.343], [9.859, 3.224, 23.115], [2.86, 9.945, 21.729], [9.916, 7.337, 19.511], [6.356, 3.22, 23.114], [0.971, 8.613, 19.445], [1.109, 7.178, 23.488], [9.862, 8.472, 23.117], [4.718, 10.024, 18.005], [2.859, 1.972, 21.529], [4.618, 9.494, 16.104], [4.608, 0.558, 22.014], [4.606, 5.806, 22.008], [8.059, 10.176, 18.039], [6.362, 7.218, 21.526], [4.577, 6.099, 19.783], [8.105, 1.925, 23.486], [1.328, 10.172, 18.181], [9.847, 3.556, 17.776], [2.904, 2.279, 19.348], [8.11, 7.175, 23.481], [1.108, 5.811, 22.012], [6.432, 7.524, 19.398], [1.105, 4.372, 23.541], [9.893, 6.158, 17.946], [1.14, 3.369, 19.532], [9.489, 5.452, 13.644], [4.607, 4.366, 23.536], [1.072, 4.86, 18.079], [1.139, 6.038, 19.891], [9.865, 1.974, 21.531], [2.86, 8.47, 23.115], [2.955, 8.914, 17.999], [8.116, 3.344, 19.584], [6.48, 8.882, 17.844], [8.119, 0.818, 19.823], [8.107, 4.368, 23.537], [8.12, 6.074, 19.878], [9.861, 9.945, 21.728], [6.424, 6.181, 17.935], [2.799, 3.71, 17.557], [6.358, 4.692, 21.723], [2.914, 7.479, 19.433], [9.968, 0.765, 17.923], [4.61, 7.173, 23.481], [2.858, 7.222, 21.528], [9.869, 7.224, 21.529], [2.882, 0.939, 17.834], [8.108, 5.807, 22.01], [8.395, 8.63, 19.325], [2.856, 4.694, 21.726], [8.108, 0.556, 22.015], [4.611, 9.615, 23.54], [8.107, 9.617, 23.54], [1.111, 9.62, 23.545], [4.656, 4.927, 17.962], [9.462, 2.114, 16.069], [8.712, 7.551, 12.966], [8.88, 9.725, 16.152], [0.742, 5.146, 15.804], [3.129, 7.83, 15.91], [7.314, 4.7, 13.798], [4.445, 5.425, 16.026], [2.857, 4.202, 15.298], [9.042, 6.378, 9.631], [8.447, 5.204, 16.001], [0.944, 9.116, 16.45], [6.618, 6.937, 13.595], [6.476, 6.894, 15.874], [5.599, 9.62, 14.147]]}, "structure_after_r2SCAN": {"cell_angstrom": [10.5, 10.5, 29.0], "elements": "Si Si Si O O Si O Si O O O O O Si O Si O Si O O O Si O O Si O O O O O Si Si Si O Si Si O Si O O O O Si O Si O O O O O Si Si O O O Si Si O O O Si O O Si O O O O O O O O O O Hf O Hf Hf Hf O O Hf O O O O O O Hf Hf O Hf Hf O O Hf Hf O O Hf Hf Hf O O O Hf O Hf O Hf Hf O O O O O Hf O O Hf O O O O O O O O O O Hf O O O O O Hf O O Hf O O O Hf Na Ca O O Ca Na O Ca Na O O O Na Ca", "tags": "01111111100001010101110111110010001100111110011111000000000100001001011121112222112112211221212212122121211122121112112211112121121122212122222111111111111111", "positions_angstrom": [[6.223, 4.49, 6.824], [6.273, 4.372, 9.893], [8.43, 2.554, 10.772], [3.796, 3.04, 12.383], [8.208, 9.779, 13.424], [1.734, 5.95, 10.505], [1.028, 5.01, 9.407], [10.845, 5.982, 14.938], [0.592, 7.084, 10.953], [4.187, 0.811, 6.173], [7.568, 8.087, 6.275], [6.368, 3.982, 8.352], [7.666, 4.291, 6.076], [5.622, 6.877, 12.917], [9.73, 7.758, 7.756], [3.552, 1.424, 12.122], [4.166, 2.169, 8.368], [8.595, 0.11, 12.157], [9.373, 4.705, 8.01], [8.705, 1.779, 12.165], [1.896, 1.246, 11.996], [1.092, 10.365, 12.314], [4.89, 8.663, 6.628], [10.761, 7.697, 14.885], [11.005, 9.267, 15.282], [8.183, 7.771, 10.87], [5.569, 7.394, 11.31], [7.287, 10.465, 11.105], [3.679, 10.112, 8.467], [10.27, 10.38, 7.484], [7.525, 0.195, 9.513], [9.988, 9.17, 8.498], [6.169, 7.696, 7.084], [6.127, 0.39, 8.649], [6.801, 7.324, 10.257], [3.995, 4.511, 11.785], [9.416, 6.224, 5.727], [9.2, 7.764, 6.221], [9.637, 3.583, 10.392], [2.504, 5.112, 11.603], [7.518, 4.119, 17.504], [2.025, 9.222, 11.589], [1.628, 8.288, 10.368], [8.571, 9.499, 9.175], [10.389, 3.931, 9.023], [7.092, 5.729, 9.982], [8.366, 1.592, 9.453], [7.009, 3.314, 10.871], [2.69, 7.141, 9.867], [10.11, 10.23, 11.584], [9.216, 4.729, 6.38], [3.746, 9.859, 6.847], [6.428, 7.874, 8.708], [5.076, 3.48, 6.218], [2.205, 9.547, 6.306], [0.645, 10.102, 6.15], [0.906, 2.618, 6.481], [0.977, 9.071, 9.118], [0.717, 1.18, 5.679], [4.739, 4.495, 10.354], [3.995, 2.358, 6.747], [5.842, 6.102, 6.786], [2.51, 2.918, 6.355], [4.596, 0.791, 9.13], [4.28, 1.012, 10.681], [0.59, 2.769, 8.101], [10.373, 3.712, 5.804], [4.752, 7.906, 13.755], [10.183, 8.895, 5.455], [0.832, 10.07, 13.866], [4.154, 0.653, 13.328], [4.808, 5.373, 12.885], [10.961, 5.15, 21.454], [7.479, 1.373, 17.533], [9.221, 5.274, 17.888], [3.847, 6.704, 17.55], [2.212, 1.015, 21.747], [7.461, 8.924, 22.844], [3.957, 3.677, 22.846], [7.461, 10.397, 21.455], [5.682, 3.831, 19.206], [10.962, 2.649, 19.153], [7.46, 2.425, 21.262], [2.22, 1.292, 19.592], [5.741, 9.051, 19.344], [5.709, 2.38, 23.219], [2.211, 2.385, 23.219], [5.704, 1.313, 19.538], [7.43, 2.707, 19.087], [10.96, 3.679, 22.847], [3.962, 10.4, 21.461], [10.972, 7.819, 19.24], [7.458, 3.676, 22.846], [2.0, 9.085, 19.162], [2.211, 7.633, 23.22], [10.964, 8.928, 22.848], [5.732, 10.452, 17.753], [3.961, 2.428, 21.261], [5.626, 9.786, 15.852], [5.71, 1.014, 21.746], [5.708, 6.262, 21.74], [9.08, 10.621, 17.809], [7.464, 7.674, 21.257], [5.687, 6.557, 19.52], [9.206, 2.381, 23.218], [2.324, 10.629, 17.888], [10.987, 4.022, 17.615], [3.983, 2.711, 19.08], [9.212, 7.631, 23.213], [2.21, 6.267, 21.744], [7.474, 7.942, 19.134], [2.207, 4.828, 23.273], [10.992, 6.613, 17.691], [2.233, 3.82, 19.365], [10.486, 5.635, 13.424], [5.709, 4.822, 23.268], [2.162, 5.287, 17.904], [2.253, 6.514, 19.616], [10.967, 2.43, 21.263], [3.961, 8.926, 22.846], [3.949, 9.374, 17.749], [9.215, 3.793, 19.354], [7.489, 9.348, 17.65], [9.208, 1.279, 19.563], [9.209, 4.823, 23.269], [9.191, 6.535, 19.61], [10.963, 10.4, 21.46], [7.501, 6.648, 17.595], [3.844, 4.12, 17.402], [7.46, 5.147, 21.454], [3.984, 7.918, 19.168], [10.989, 1.226, 17.577], [5.712, 7.629, 23.213], [3.959, 7.677, 21.26], [10.971, 7.679, 21.26], [3.912, 1.373, 17.54], [9.209, 6.262, 21.742], [9.44, 9.076, 19.075], [3.957, 5.15, 21.458], [9.21, 1.012, 21.746], [5.713, 10.07, 23.271], [9.209, 10.072, 23.272], [2.213, 10.076, 23.276], [5.768, 5.32, 17.718], [10.581, 2.928, 15.757], [9.195, 7.428, 12.836], [9.716, 9.857, 16.018], [1.812, 5.469, 15.542], [3.855, 8.277, 15.774], [7.611, 4.982, 14.856], [5.621, 5.449, 15.758], [3.875, 4.475, 15.116], [9.3, 6.365, 9.635], [9.59, 5.378, 15.821], [1.833, 9.478, 16.173], [7.133, 6.707, 13.427], [7.339, 8.045, 15.764], [5.87, 9.925, 13.715]]}, "run_times": ["melt and quench of 2 cells with the learned potential PET-MAD, 64 runs (158 atoms): 2,185 to 5,118 s each on 4 vCPUs (AMD EPYC, Intel Xeon).", "r²SCAN relaxation, 128 runs (158 atoms): 114 to 1,376 s each on 16 vCPUs (AMD EPYC, Intel Xeon).", "HSE06 single point, 4 runs (158 atoms): 381 to 628 s each on 16 vCPUs (AMD EPYC)."]}